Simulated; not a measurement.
{"formula": "Rb2CoCl4", "space_group": "Pnma", "property": "orbital make-up of the electronic states", "method": {"name": "r²SCAN+U+rVV10 (U = 2.3 eV on Co), with Löwdin's projections of the states", "program": "our DFT code", "known_error": "In our tests on eleven compounds of Cr to Ni, VASP's U, which acts on other orbitals than our DFT code's, gave the d states 1 to 9 points more of the valence edge, in one made the lowest empty state another band's, and moved the d states' centre up by up to 0.4 eV and the anion's p down by up to 0.6 in the five where those were compared, while another choice of orbitals often changes a share by 10 to 60% of itself."}, "notes": ["Our DFT code projects the states on free atoms' orbitals, made orthogonal by Löwdin's method, and our own script averages over energy, so counts and shares are approximate.", "A shell's centre is the mean energy of the middle 80% of its filled states, over all its element's atoms, and its marks are the means around their 10% and 90% points. Its count includes its share of the bonds, so a formally empty shell has one too.", "Energies are from the valence-band top, and states are counted down to −12 eV, or −17 for Rb 4p and Cl 3p. A shell may have gaps between its marks, so its centre is a mean and needn't be a level. Weight in a distant band can pull a mark far out, and the centre too.", "The U lowers the filled states of the shell that it acts on and raises the empty ones, so these figures depend on its size.", "The shares of the highest filled and the lowest empty state are means over any states that are degenerate with them. Those within 0.3 eV can differ, since a flatter band nearby can outweigh that state.", "The rest of the states lies in shells that aren't named, such as most elements' outer s, or in no orbital, as between the atoms. Most metals' empty p shells aren't projected on, so their neighbours' counts and shares take in part of that weight.", "These states are calculated without spin–orbit coupling, which would split Rb 4p.", "The remaining notes are on the crystal's structure and ground state.", "In our tests on five chlorides and bromides, the gap in r²SCAN with a U was up to 1.5 eV too narrow.", "r²SCAN+U+rVV10 can choose the wrong magnetic order, or give one to a crystal that really has none."], "caution": "The crystal's structure or ground state is in some doubt; see the notes after the results.", "structure": {"cell": {"a": 9.249, "b": 7.089, "c": 12.511}, "sites": [["Rb", "4c", 0.019, 0.25, 0.1742], ["Rb", "4c", 0.3724, 0.25, 0.9132], ["Co", "4c", 0.2747, 0.25, 0.5755], ["Cl", "4c", 0.1839, 0.25, 0.4068], ["Cl", "4c", 0.5186, 0.25, 0.5914], ["Cl", "8d", 0.1767, -0.0064, 0.6539]], "relaxed_in": "r²SCAN+U+rVV10 (U = 2.3 eV on Co)", "starting_structure": "a measured one from the Crystallography Open Database"}, "values": {"filled_shells": {"Rb 4p": {"electrons_per_atom": 6.0, "centre_eV": -9.05, "lower_mark_eV": -9.3, "upper_mark_eV": -8.8}, "Co 3d": {"electrons_per_atom": 7.2, "centre_eV": -2.74, "lower_mark_eV": -4.5, "upper_mark_eV": -0.2}, "Cl 3p": {"electrons_per_atom": 5.7, "centre_eV": -1.68, "lower_mark_eV": -3.3, "upper_mark_eV": -0.6}}, "shares_within_0.3_eV_of_the_valence_band_top_percent": {"Cl 3p": 51, "Co 3d": 48, "the rest": 1}, "shares_within_0.3_eV_of_the_conduction_band_bottom_percent": {"Co 3d": 84, "Cl 3p": 10, "the rest": 6}, "shares_of_the_highest_filled_state_percent": {"Cl 3p": 52, "Co 3d": 47, "the rest": 1}, "shares_of_the_lowest_empty_state_percent": {"Co 3d": 83, "Cl 3p": 9, "the rest": 8}, "other_spins_edge_below_the_valence_band_top_eV": 0.07, "other_spins_edge_above_the_conduction_band_bottom_eV": 0.07, "top_and_bottom_have_opposite_spins": false}, "ground_state": {"method": "r²SCAN+U+rVV10", "program": "our DFT code", "energy_above_hull_meV_per_atom": 1, "magnetic_order": "ferrimagnetic", "kind_of_order_is_decided_in_this_method": false}, "notes_on_the_results": {"notes": ["The highest energy at which Rb 4p holds most of the states is −8.81 eV, and the next band begins 4.25 eV above that.", "The remaining notes are on the crystal's structure and ground state.", "An atom of Co has a shortest bond of 2.26 Å, against 2.08 in the starting structure.", "The magnetic order is undecided, since the lowest states are too close to rank with confidence.", "The gap depends on the order: in r²SCAN+U+rVV10 and on the same k-points, another state, with opposed spins and no net moment, has a gap that is 0.07 eV wider.", "The electrons with a U may settle in several states, and this is the lowest that a search found in this cell."]}, "run_times": {"this_property": ["Our DFT code, r²SCAN+U+rVV10 single point with density of states (28 atoms, 36 k-points, 240-point k-mesh for the density of states, spin-polarised): 12 min on 16 vCPUs (AMD EPYC)."]}}